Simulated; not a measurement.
{"formula": "NbCo3In2", "space_group": "P4/mmm", "property": "plasma frequency and Fermi velocity", "method": {"name": "r²SCAN", "program": "The DFT code and BoltzTraP2 26.3.1", "known_error": "In our tests on 28 metals, its plasma frequencies missed the measured ones by 13% in the median and were mostly too high, most of all in the magnets Fe and FeSn, at 1.7 and 2.6 times the measured."}, "notes": ["BoltzTraP2 interpolated the bands from 108 irreducible k-points. The sums over the Fermi surface are at 300 K, without spin–orbit coupling. The plasma frequency is Drude's, unscreened. All electrons are taken to have one mean free path λ, which isn't calculated. Correlations that make electrons heavier are left out.", "These are the figures of the magnetic order that is given, and can change much with that order.", "The remaining notes are on the crystal's structure and ground state.", "r²SCAN puts the magnetic metals Cr, Fe and Co too low in energy beside many of their compounds, so one that has been made can seem unstable, most of all where that element is among its competing phases.", "r²SCAN can give a metal moments that are too large, or that the real one lacks, and can choose the wrong order."], "structure": {"cell": {"a": 3.108, "c": 9.405}, "sites": [["Nb", "1a", 0, 0, 0], ["Co", "1d", 0.5, 0.5, 0.5], ["Co", "2h", 0.5, 0.5, 0.1529], ["In", "2g", 0, 0, 0.329]], "relaxed_in": "r²SCAN", "starting_structure": "a guess, made by putting other elements into a known structure and scaling its cell"}, "values": {"plasma_frequency_eV": 3.05, "rms_fermi_velocity_1e5_m_per_s": 3.45, "resistivity_times_mean_free_path_1e-16_ohm_m2": 19.8, "lowest_plasma_frequency_eV": 1.64, "highest_plasma_frequency_eV": 3.55, "resistivity_times_mean_free_path_along_best_axis_1e-16_ohm_m2": 14.5, "resistivity_times_mean_free_path_along_worst_axis_1e-16_ohm_m2": 72.4}, "ground_state": {"method": "r²SCAN", "program": "dft", "energy_above_hull_meV_per_atom": 116, "magnetic_order": "antiferromagnetic"}, "notes_on_the_results": {"notes": ["The plasma frequency is 3.55 eV in the ab plane and 1.64 along c, with a root mean square of 3.05. On their own k-mesh, these sums have 0.45 states per eV and atom at the Fermi level.", "The resistivity times λ is 14.5 × 10⁻¹⁶ Ω m² in the ab plane and 72.4 along c, with a harmonic mean of 19.8."]}, "run_times": {"this_property": ["r²SCAN single point with band energies, 3 runs (12 atoms, 512 k-points, spin-polarised): from 17 s (bands at 60 k-points) to 48 s (bands at 320 k-points) on 16 vCPUs (AMD EPYC), summing to 91 s.", "BoltzTraP2, band interpolation and Boltzmann transport, 2 runs (12 atoms): 5 s (16 bands, 108 irreducible k-points) and 6 s (18 bands, 60 irreducible k-points) on 4 vCPUs (AMD EPYC).", "Together these used 25 vCPU-minutes."]}}